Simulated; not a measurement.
{"formula": "MgAl6O10", "space_group": "Cm", "property": "refractive index and optical absorption", "method": {"name": "r²SCAN by independent particles, moved to HSE06's gap, without excitons, local fields, phonons or spin–orbit coupling", "program": "dft", "known_error": "In our tests on 54 crystals with direct gaps over 1.2 eV, it missed the refractive index measured below the gap by 3% on average, while Abbe numbers were about a quarter too high, and absorption near the edge was often only half the measured."}, "notes": ["The remaining notes are on the crystal's structure and ground state.", "The gap in r²SCAN is typically 20 to 30% too narrow, by our tests."], "caution": "The crystal's structure or ground state is in some doubt; see the notes after the results.", "values": {"refractive_index_at_long_wavelengths": 1.68, "electronic_permittivity": 2.82, "refractive_index_at_589_nm": 1.69, "birefringence_at_long_wavelengths": 0.004, "birefringence_at_589_nm": 0.004, "abbe_number": 80, "onset_of_direct_absorption_at_1_per_μm_eV": 6.56, "onset_above_band_gap_eV": 1.03, "onset_of_direct_absorption_at_10_per_μm_eV": 7.97, "direct_absorption_at_589_nm_per_μm": 0, "efficiency_of_an_ideal_solar_cell_0.5_μm_thick_by_direct_absorption_percent": 0.0}, "measured": ["Measured on MgAl6O10 (spinel, Fd-3m): refractive index 1.7266 (at 589 nm, synthetic, MgO.3Al2O3).", "Measured on MgAl6O10 (spinel, Fd-3m): refractive index 1.7266 (at 589 nm, synthetic)."], "structure": {"cell": {"a": 9.772, "b": 5.668, "c": 23.122, "beta": 98.43}, "sites": [["Mg", "2a", 0.0014, 0, 0], ["Mg", "2a", 0.0565, 0, 0.1552], ["Mg", "2a", 0.4064, 0, 0.2056], ["Mg", "2a", 0.6505, 0, 0.9487], ["Al", "2a", 0.1205, 0, 0.8731], ["Al", "2a", 0.1471, 0, 0.3892], ["Al", "2a", 0.1929, 0, 0.6063], ["Al", "2a", 0.2476, 0, 0.7504], ["Al", "2a", 0.3262, 0, 0.9753], ["Al", "2a", 0.4649, 0, 0.3614], ["Al", "2a", 0.5103, 0, 0.578], ["Al", "2a", 0.5286, 0, 0.0781], ["Al", "2a", 0.6003, 0, 0.8072], ["Al", "2a", 0.7314, 0, 0.1799], ["Al", "2a", 0.7262, 0, 0.6832], ["Al", "2a", 0.8044, 0, 0.4115], ["Al", "2a", 0.8566, 0, 0.5557], ["Al", "2a", 0.9334, 0, 0.2834], ["Al", "4b", 0.0799, 0.2503, 0.484], ["Al", "4b", 0.1841, 0.2521, 0.283], ["Al", "4b", 0.2792, 0.2495, 0.0781], ["Al", "4b", 0.3751, 0.2547, 0.8732], ["Al", "4b", 0.4724, 0.2554, 0.6842], ["O", "2a", 0.0705, 0, 0.7211], ["O", "2a", 0.088, 0, 0.2428], ["O", "2a", 0.1643, 0, 0.5293], ["O", "2a", 0.196, 0, 0.0321], ["O", "2a", 0.2768, 0, 0.3326], ["O", "2a", 0.2748, 0, 0.8282], ["O", "2a", 0.3776, 0, 0.1225], ["O", "2a", 0.3814, 0, 0.6306], ["O", "2a", 0.4546, 0, 0.924], ["O", "2a", 0.494, 0, 0.4364], ["O", "2a", 0.5704, 0, 0.7256], ["O", "2a", 0.6024, 0, 0.2367], ["O", "2a", 0.6694, 0, 0.5311], ["O", "2a", 0.6815, 0, 0.0366], ["O", "2a", 0.7765, 0, 0.8329], ["O", "2a", 0.7836, 0, 0.3305], ["O", "2a", 0.8623, 0, 0.1289], ["O", "2a", 0.8739, 0, 0.6348], ["O", "2a", 0.972, 0, 0.9168], ["O", "2a", 0.9913, 0, 0.4322], ["O", "4b", 0.026, 0.2492, 0.8327], ["O", "4b", 0.0377, 0.2356, 0.3307], ["O", "4b", 0.1152, 0.2722, 0.6317], ["O", "4b", 0.1391, 0.2776, 0.1289], ["O", "4b", 0.2163, 0.2502, 0.4307], ["O", "4b", 0.2349, 0.219, 0.9241], ["O", "4b", 0.3254, 0.2776, 0.2368], ["O", "4b", 0.3197, 0.2502, 0.7209], ["O", "4b", 0.4214, 0.2247, 0.032], ["O", "4b", 0.4408, 0.2498, 0.5326]], "relaxed_in": "r²SCAN", "starting_structure": "a calculated one from the Materials Project"}, "ground_state": {"method": "r²SCAN", "program": "dft", "energy_above_hull_meV_per_atom": 38, "magnetic_order": "none"}, "notes_on_the_results": {"notes": ["Every transition is moved up by 1.03 eV, which makes the least direct gap 5.65 eV, as in HSE06. The band gap in HSE06 is 5.53 eV, and without phonons nothing is absorbed between the two.", "The transition across r²SCAN's least direct gap, at Γ, is weak: its Kane energy 2|p|²/m is 0.08 eV, as a mean over polarisations. That is summed over the 3 transitions within about 0.03 eV of the lowest. The first transition at that point whose mean Kane energy is 1 eV or more lies 1.60 eV higher.", "Direct absorption that is under 1 per μm, but can still matter in a thick piece, begins at the least direct gap of 5.65 eV.", "Some polarisation reaches 1 per μm at 6.05 eV, and at 6.92 eV all of them do, a spread of 0.87 eV. The first polarisation lies perpendicular to the bc plane and the last at 5° from c, 83° apart. In between, the strongest absorption falls back to 1.2 per μm, at 6.47 eV.", "The onsets share the error of HSE06's gap. In our tests on crystals other than halides to which it gave 4 to 6 eV, HSE06 missed 14 measured band gaps by 0.4 eV on average, nearly always too narrow, and 28 edges of absorption by as much, either way.", "The remaining notes are on the crystal's structure and ground state.", "Learned potentials relaxed some other structures of this formula and put them higher, and DFT didn't calculate them, so one may still be lower."]}, "run_times": {"this_property": ["HSE06 single point with band energies (68 atoms, 12 k-points, bands at 3 k-points): 1.9 min on 16 vCPUs (Intel Xeon).", "r²SCAN single point with independent-particle optics, 2 runs (68 atoms, 32 k-points): 39 s (1 k-point for the optics, 108 empty bands) and 18 min (158 empty bands) on 16 vCPUs (AMD EPYC).", "Together these used 5.4 vCPU-hours."]}}